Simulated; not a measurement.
{"property": "formation energy and charge levels of a defect in a 2D semiconductor or insulator", "host": "monolayer HfS₂ (1T)", "formula": "HfS2", "defect": "an adatom of N", "symbol": "N_ad", "series": ["Adatoms on monolayer HfS₂, with what is put in changing", "Monolayers with N as an adatom, with the host changing"], "method": "Plane-wave PAW DFT in our DFT code, on a free-standing monolayer that repeats only in its plane, with no symmetry and no vibrations. r²SCAN+rVV10 made 103 rough relaxations in a cell of 36 sites at one k-point, from different sites, remade bonds, random moves and net spins, and from the lowest neutral shapes among 120 relaxations in the learned potential PET-MAD and in another. r²SCAN+rVV10 relaxed the lowest few at each charge in the main cell of 108 sites at Γ, and HSE06, which has no dispersion here, relaxed the lowest few of those, and each charge's shape at the next. r²SCAN+rVV10 also tried HSE06's lowest. rev-vdW-DF2 relaxed only r²SCAN+rVV10's lowest, or failing that HSE06's. Each of these three functionals has its own lattice, which is held. Forces were brought under 0.025 eV/Å. The charges from −2 to +2 were tried. The screened hybrid is a single point on HSE06's structure. It is r²SCAN with a share of exact exchange that follows the sheet's calculated screening, from 10% at short range to 100% at long range. Spin–orbit coupling is only in the values that name it, which are single points with any moment along the normal. Each listed charge's lowest state in the main cell was tested by our DFT code's search for lower electronic states. A charged cell is corrected to a lone defect by our own form of the dielectric-slab correction (after Komsa and others, Phys. Rev. X 4, 031044), with r²SCAN+rVV10's static polarisabilities and the far atoms' potentials.", "lab_check_and_known_error": "This kind missed its lab check for levels, sites and ionisation energies, and passed it for the type of doping. The levels were measured by tunnelling in Mo and W dichalcogenides on substrates, while these sheets are free, and are themselves uncertain by 0.1 to 0.35 eV. With spin–orbit shifts added, HSE06's one-electron levels missed 21 measured depths by 0.30 eV on average (14% of the gap, against a mark of 10%), mostly by being shallower, and ordered 87% of clearly different pairs rightly. Its charge transition levels missed 12 by 0.29 eV (15%), the screened hybrid's by 0.27 (14%), and both ordered only 55% rightly. HSE06 had the measured type of doping in 24 of 26 cases, and the site, shape or spin in 10 of 14, some of them measured on thicker crystals, and two hosts' ionisation energies missed by 3% on average. Before doubtful measurements were set aside those were 25 of 29, 10 of 15 and, for three hosts, 6%. No formation energy was checked against a measurement. In r²SCAN+rVV10, and mostly in Mo and W dichalcogenides, a cell about twice as large moved formation energies and levels by 0.02 eV on average (under 1% of the mean energy or gap), though a shallow carrier's can move by 0.2. In that functional VASP repeated 49 formation energies to 0.02 eV on average (0.7% of their mean size), and 99 levels to under 0.01 eV (0.3% of the gap). In 59 cases from across this kind, a search with three times the starts found an HSE06 state that was over 0.1 eV lower (4% of a typical gap) at 10 of 195 charges, by up to 0.85 eV, though at none in a Mo or W dichalcogenide.", "definitions": "A defect counts as named while its guests stay near their sites and no other atom leaves its own by most of a bond. Other defects of the same atoms, such as swaps, weren't searched in full. Charge transition levels are thermodynamic, between the lowest shapes and spins found at each charge, and include the weakly screened energy of charging a sheet in vacuum. Of the band gaps, only the screened hybrid's and G₀W₀'s have that energy too, so a level just beyond another method's edge (a negative depth) can be inside a free sheet's gap. The screened hybrid's depths can be a few tenths of an eV too large, as its gap is mostly wider than G₀W₀'s and lacks spin–orbit coupling. A substrate or a dielectric would narrow the gap, and make donors and acceptors shallower. A carrier spreads over the cell if its mean weight on the outer half of the atoms is over 60% of that on all. A charge that is only such a carrier isn't counted, and a method that doesn't hold a charge has no value for its levels. A defect that is positive at mid-gap acts as a donor, and one that is negative as an acceptor, while a neutral one may still be a deep trap. There two charges are given where a level lies within 0.1 eV, and a neutral defect's spread carrier counts as given up. The screening length is 2π times the in-plane polarisability. One-electron levels are Kohn–Sham eigenvalues above that method's valence band, aligned by the far atoms with no charge correction. They're among the ten bands on either side of the last filled one, less those that spread over the cell. Without spin or spin–orbit coupling each holds two electrons. HSE06's solid reservoirs have r²SCAN+rVV10's cells, which are scaled to its own minimum unless they hold layers, chains or molecules. In a limit that is rich in one of the host's elements, the monolayer sets the other's, and no further compound is considered. A method in which the monolayer is unstable against its elements has no such limits. Heights count from the bent sheet, and nearest atoms are in Å from the defect's middle, with z along the normal. Moments are Hirshfeld's. A small v is a vacancy.", "notes": ["In HSE06 and r²SCAN+rVV10 neutral N_ad is metastable, since the same atoms are lower as another defect, which is described at the end. No barrier between them was calculated, and no other neutral value is of that form.", "At the charge +2 the atoms ended in HSE06 as another defect than when neutral, or didn't settle, so the levels and the stable charges leave it out.", "At the charge -2, r²SCAN+rVV10 didn't hold a further electron at the defect."], "host_values": {"lattice_constants_Å": {"HSE06": [3.649], "r²SCAN+rVV10": [3.633], "rev-vdW-DF2": [3.629]}, "bonds_in_HSE06_Å": {"Hf–S": [2.55]}, "band_gap_eV": {"HSE06": 2.18, "screened hybrid": 3.05, "r²SCAN+rVV10": 1.63, "rev-vdW-DF2": 1.22, "r²SCAN+rVV10 with spin–orbit coupling": 1.56, "G₀W₀ from r²SCAN, on HSE06's structure": 3.04}, "valence_band_from_the_vacuum_eV": {"HSE06": -7.06, "screened hybrid": -7.5, "r²SCAN+rVV10": -6.71, "rev-vdW-DF2": -6.52, "r²SCAN+rVV10 with spin–orbit coupling": -6.64}, "static_screening_length_in_r²SCAN+rVV10_Å": 101.8, "carriers_trapped_by_the_perfect_sheet": {"about": "In the same cells and methods, the sheet with no defect was searched for a pair of holes or of electrons that traps itself, from joined atoms and broken bonds, and in HSE06 for a single carrier, from a few distortions. A positive depth means that they are lower trapped than in the band, and a negative one that the state is metastable. No barrier to trapping was calculated, and none of this was checked against a measurement.", "states": [{"carriers": "two holes", "structure_in_HSE06": "Of the host's atoms, these have drawn together: S–S from 3.65 to 2.09 Å. Of the host's atoms, these have drawn apart: Hf–S from 2.55 to 3.66 Å (×2). The sheet bends by 0.2 Å across the cell.", "transition": "(+2/0)", "above_the_valence_band_eV": {"HSE06": -0.27, "screened hybrid": 0.06, "r²SCAN+rVV10": -0.7}}]}, "formation_energy_eV_per_formula_unit": {"HSE06": -5.32, "r²SCAN+rVV10": -5.21, "rev-vdW-DF2": -4.72}}, "formation_energy_when_neutral_eV": {"caution": "Some of these results are doubtful; see the notes after them.", "from N₂ gas": {"HSE06": 3.4, "r²SCAN+rVV10": 3.13, "rev-vdW-DF2": 3.02}, "notes_on_the_results": {"caution": ["At the charge 0 the same atoms were 1.5 eV lower as another defect, in HSE06, which isn't counted."]}}, "energy_released_as_the_free_neutral_atom_joins_the_sheet_eV": {"HSE06": 1.5, "r²SCAN+rVV10": 1.67, "rev-vdW-DF2": 2.14}, "charge_with_the_Fermi_level_at_mid_gap": {"HSE06": "0", "screened hybrid": "0", "r²SCAN+rVV10": "0", "rev-vdW-DF2": "0"}, "charges_stable_within_the_gap": {"HSE06": [1, 0, -1], "screened hybrid": [1, 0, -1]}, "charge_transition_levels": [{"transition": "(+1/0)", "caution": "Some of these results are doubtful; see the notes after them.", "from_the_vacuum_eV": {"HSE06": -6.33, "screened hybrid": -6.49, "r²SCAN+rVV10": -6.43, "rev-vdW-DF2": -6.3, "r²SCAN+rVV10 with spin–orbit coupling": -6.44}, "above_the_valence_band_eV": {"HSE06": 0.73, "screened hybrid": 1.0, "r²SCAN+rVV10": 0.27, "rev-vdW-DF2": 0.22, "r²SCAN+rVV10 with spin–orbit coupling": 0.21}, "below_the_conduction_band_eV": {"HSE06": 1.45, "screened hybrid": 2.05, "r²SCAN+rVV10": 1.35, "rev-vdW-DF2": 1.0, "r²SCAN+rVV10 with spin–orbit coupling": 1.36}, "notes_on_the_results": {"caution": ["At the charge +1 the same atoms were 1.1 eV lower as another defect, in HSE06, which isn't counted. At the charge 0 the same atoms were 1.5 eV lower as another defect, in HSE06, which isn't counted."]}}, {"transition": "(0/-1)", "caution": "Some of these results are doubtful; see the notes after them.", "from_the_vacuum_eV": {"HSE06": -5.46, "screened hybrid": -5.49, "r²SCAN+rVV10": -5.49, "rev-vdW-DF2": -5.66, "r²SCAN+rVV10 with spin–orbit coupling": -5.49}, "above_the_valence_band_eV": {"HSE06": 1.59, "screened hybrid": 2.01, "r²SCAN+rVV10": 1.22, "rev-vdW-DF2": 0.86, "r²SCAN+rVV10 with spin–orbit coupling": 1.15}, "below_the_conduction_band_eV": {"HSE06": 0.59, "screened hybrid": 1.05, "r²SCAN+rVV10": 0.41, "rev-vdW-DF2": 0.36, "r²SCAN+rVV10 with spin–orbit coupling": 0.41}, "notes_on_the_results": {"caution": ["At the charge 0 the same atoms were 1.5 eV lower as another defect, in HSE06, which isn't counted. At the charge -1 the same atoms were 2.4 eV lower as another defect, in HSE06, which isn't counted."]}}], "agreement_of_the_methods": "HSE06, r²SCAN+rVV10 and rev-vdW-DF2 agree on the sign of the formation energy from the elements, and span 0.38 eV, or 11% of the largest. HSE06, screened hybrid, r²SCAN+rVV10 and rev-vdW-DF2 agree on its charge at mid-gap. From the vacuum, the 4 functionals' (+1/0) levels span 0.19 eV, or 9% of HSE06's gap. From the vacuum, the 4 functionals' (0/-1) levels span 0.20 eV, or 9% of HSE06's gap.", "states": [{"charge": 1, "method": "HSE06", "net_spin_μB": 0, "structure": "One N lies 0.47 Å beyond the sheet's outer plane of atoms, bridging two atoms, with 2 S at 1.75 Å and 1 Hf at 2.06 Å. Of the host's atoms, these have drawn apart: Hf–S from 2.55 to 3.01 Å. The sheet bends by 0.2 Å across the cell.", "Bader_charges_e": ["N -1.05"], "one_electron_levels_in_the_gap_eV": {"HSE06": ["0.09: filled, 69% on S, 21% on N, 10% on Hf"], "r²SCAN+rVV10 with spin–orbit coupling": []}, "charge_correction_eV": 0.46, "nearest_atoms": ["N 0.00 0.00 1.85", "S 1.58 -0.69 1.56", "S -1.58 -0.69 1.56", "Hf -0.01 0.74 -0.07", "S -0.01 2.90 1.32", "S -0.01 -1.43 -1.52", "S -0.01 -3.67 1.27", "Hf 1.77 -2.65 -0.22", "Hf -1.79 -2.65 -0.21"], "next_states_found": [{"higher_by_eV": {"HSE06": 0.28}, "net_spin_μB": 0, "structure": "One N lies 0.73 Å beyond the sheet's outer plane of atoms, with 1 S at 1.55 Å and 1 Hf at 2.15 Å. Of the host's atoms, these have drawn apart: Hf–S from 2.55 to 3.09 Å and Hf–S from 2.55 to 3.10 Å. The sheet bends by 0.2 Å across the cell."}]}, {"charge": 0, "method": "HSE06", "net_spin_μB": 1, "structure": "One N lies 0.80 Å beyond the sheet's outer plane of atoms, with 1 S at 1.64 Å and 1 Hf at 2.09 Å. The sheet bends by 0.1 Å across the cell.", "largest_moments_μB": ["N 0.58", "S 0.19"], "Bader_charges_e": ["N -1.01"], "one_electron_levels_in_the_gap_eV": {"HSE06": ["0.15: down, filled, 51% on S, 34% on N, 15% on Hf", "1.99: down, empty, 38% on Hf, 38% on S, 24% on N"], "r²SCAN+rVV10 with spin–orbit coupling": ["0.15: filled", "1.30: empty"]}, "nearest_atoms": ["N 0.00 0.00 2.36", "S -1.32 -0.75 1.73", "Hf 0.71 0.42 0.45", "S 2.75 -0.68 1.60", "S 0.78 2.73 1.60", "Hf -1.02 -2.81 -0.02", "Hf -2.95 0.53 -0.02"], "next_states_found": [{"higher_by_eV": {"HSE06": 1.19}, "net_spin_μB": 1, "structure": "One N lies 0.47 Å beyond the sheet's outer plane of atoms, bridging two atoms, with 2 S at 1.75 Å and 1 Hf at 2.06 Å. Of the host's atoms, these have drawn apart: Hf–S from 2.55 to 3.01 Å. The sheet bends by 0.2 Å across the cell."}]}, {"charge": -1, "method": "HSE06", "net_spin_μB": 0, "structure": "One N lies 0.69 Å beyond the sheet's outer plane of atoms, with 1 S at 1.66 Å and 1 Hf at 1.94 Å. The sheet bends by 0.2 Å across the cell.", "Bader_charges_e": ["N -1.22"], "one_electron_levels_in_the_gap_eV": {"HSE06": ["0.49: filled, 44% on S, 39% on N, 16% on Hf", "0.68: filled, 41% on S, 38% on N, 21% on Hf"], "r²SCAN+rVV10 with spin–orbit coupling": ["0.44 (×2): filled", "0.63 (×2): filled"]}, "charge_correction_eV": 0.49, "nearest_atoms": ["N 0.00 0.00 2.32", "S 1.30 -0.86 1.77", "Hf -0.83 0.40 0.61", "S -0.98 2.78 1.65", "S -2.96 -0.68 1.66", "Hf 2.76 0.47 0.14", "Hf 0.90 -2.76 0.11", "S 0.85 1.43 -1.12", "S 2.78 2.55 1.58", "S -0.89 -1.58 -1.13"]}], "lowest_neutral_shapes_of_the_search": [{"method": "r²SCAN+rVV10, roughly, in the small cell", "above_the_lowest_eV": 0.0, "net_spin_μB": 1, "structure": "One N lies 0.78 Å beyond the sheet's outer plane of atoms, with 1 S at 1.65 Å and 1 Hf at 2.09 Å."}, {"method": "r²SCAN+rVV10, roughly, in the small cell", "above_the_lowest_eV": 1.32, "net_spin_μB": 1, "structure": "One N lies 1.60 Å beyond the sheet's outer plane of atoms, in line with a site of S along the normal, with 1 S at 1.58 Å."}], "the_same_neutral_atoms_as_another_defect": {"lower_by_eV": {"HSE06": 1.5, "r²SCAN+rVV10": 1.49}, "method": "HSE06", "net_spin_μB": 1, "structure": "One N lies 0.80 Å from the sheet's middle plane, in line with a site of S along the normal, with 1 S at 1.64 Å and 3 Hf at 2.22 and 2.24 (×2) Å. Of the host's atoms, these have drawn apart: Hf–S from 2.55 to 3.45 Å and Hf–S from 2.55 to 3.46 Å."}, "run_times": ["r²SCAN+rVV10 single point in our DFT code (36 atoms): 14 s on 4 vCPUs (AMD EPYC).", "r²SCAN+rVV10 rough relaxations of the search, up to eight in turn, in our DFT code, 18 runs (37 atoms): 95 to 3,155 s each on 4 vCPUs (AMD EPYC, Intel Xeon).", "relaxations with a learned potential, and not DFT (37 atoms): 12 s on one shared H100.", "relaxations with the learned potential PET-MAD, and not DFT (37 atoms): 153 s on 16 vCPUs (AMD EPYC).", "r²SCAN+rVV10 single point in our DFT code, 6 runs (108 to 109 atoms): 45 to 342 s each on 16 vCPUs (AMD EPYC, Intel Xeon).", "r²SCAN+rVV10 relaxation in our DFT code, 10 runs (109 atoms): 120 to 519 s each on 16 vCPUs (AMD EPYC, Intel Xeon).", "HSE06 single point in our DFT code (108 atoms): 14 s on one H200.", "HSE06 relaxation in our DFT code, 6 runs (109 atoms): 221 to 833 s each on 16 vCPUs (AMD EPYC, Intel Xeon).", "HSE06 relaxation in our DFT code, 6 runs (109 atoms): 19 to 41 s each on one H200.", "r²SCAN+rVV10 search for a lower electronic state in our DFT code, 5 runs (109 atoms): 226 to 667 s each on 16 vCPUs (AMD EPYC, Intel Xeon).", "HSE06 search for a lower electronic state in our DFT code, 4 runs (109 atoms): 42 to 68 s each on one H200.", "HSE06 relaxation in our DFT code, 3 runs (109 atoms): 22 to 63 s each on one H100.", "HSE06 search for a lower electronic state in our DFT code (109 atoms): 48 s on one H100.", "screened hybrid single point in our DFT code (108 atoms): 819 s on 16 vCPUs (AMD EPYC).", "screened hybrid single point with a search for a lower electronic state in our DFT code (109 atoms): 146 s on one H100.", "rev-vdW-DF2 single point in our DFT code (108 atoms): 36 s on 16 vCPUs (AMD EPYC).", "rev-vdW-DF2 relaxation with a search for a lower electronic state in our DFT code, 4 runs (109 atoms): 87 to 293 s each on 16 vCPUs (AMD EPYC, Intel Xeon).", "r²SCAN+rVV10 spin–orbit single point in our DFT code (108 atoms): 107 s on 32 vCPUs (AMD EPYC).", "r²SCAN+rVV10 spin–orbit single point with a search for a lower electronic state in our DFT code (109 atoms): 43 s on one H100.", "screened hybrid single point with a search for a lower electronic state in our DFT code, 3 runs (109 atoms): 58 to 132 s each on one H200.", "r²SCAN+rVV10 spin–orbit single point with a search for a lower electronic state in our DFT code, 3 runs (109 atoms): 21 to 37 s each on one H200."]}